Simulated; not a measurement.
{"formula": "Hf2Ni2P3", "space_group": "C2/m", "property": "band gap", "method": {"name": "HSE06, without phonons or spin–orbit coupling", "program": "dft", "known_error": "In our tests HSE06 closed several narrow gaps, of up to 0.3 eV, and an optical one of 0.75 eV. A zero can also be false where the real crystal has a lower symmetry."}, "values": {"band_gap_eV": 0.0}, "structure": {"cell": {"a": 13.324, "b": 3.621, "c": 10.246, "beta": 123.47}, "sites": [["Hf", "4i", 0.0999, 0, 0.4485], ["Hf", "4i", 0.2397, 0, 0.8473], ["Ni", "4i", 0.0904, 0, 0.1669], ["Ni", "4i", 0.4503, 0, 0.1862], ["P", "4i", 0.1086, 0, 0.9653], ["P", "4i", 0.3353, 0, 0.6823], ["P", "4i", 0.4048, 0, 0.3618]], "relaxed_in": "r²SCAN", "starting_structure": "a calculated one from the Alexandria database"}, "ground_state": {"method": "r²SCAN", "program": "dft", "energy_above_hull_meV_per_atom": 37, "band_gap_eV": 0.0, "band_gap_with_spin_orbit_eV": 0.0, "magnetic_order": "none"}, "run_times": {"this_property": ["HSE06 single point with band energies (14 atoms, 108 k-points, bands at 14 k-points): 67 s on 16 vCPUs (AMD EPYC)."]}}